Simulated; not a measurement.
{"formula": "Tl2In3I5", "space_group": "C2/m", "property": "refractive index and optical absorption", "method": {"name": "r²SCAN+rVV10 by independent particles, moved to HSE06's gap, without excitons, local fields, phonons or spin–orbit coupling", "program": "dft", "known_error": "In our tests on 54 crystals with direct gaps over 1.2 eV, it missed the refractive index measured below the gap by 3% on average, while Abbe numbers were about a quarter too high, and absorption near the edge was often only half the measured."}, "notes": ["If p, d or f levels of Tl and I form a band edge, spin–orbit coupling mixes them, which can brighten a weak or forbidden transition, though not one that parity forbids.", "The onsets share the error of HSE06's gap. In our tests on ten halides of Tl or Pb, HSE06 without spin–orbit coupling missed the measured gap by 0.3 eV on average, either way.", "In our tests on five halides of Tl or Pb, HSE06's gap with the coupling was 0.4 to 1.0 eV narrower than the measured one.", "Coordinates of k are in the reciprocal axes of the conventional cell.", "The remaining notes are on the crystal's structure and ground state.", "Without spin–orbit coupling, the gap in r²SCAN+rVV10 of a halide of Tl or Pb is typically about 10% too narrow.", "With spin–orbit coupling a gap in r²SCAN+rVV10 is usually too narrow, so it needn't be nearer the real one than the gap without."], "caution": "Some of these results are doubtful; see the notes after them.", "structure": {"cell": {"a": 16.217, "b": 4.89, "c": 11.959, "beta": 119.46}, "sites": [["Tl", "4i", 0.3991, 0, 0.6014], ["In", "2a", 0, 0, 0], ["In", "4i", 0.1976, 0, 0.8], ["I", "2c", 0, 0, 0.5], ["I", "4i", 0.2011, 0, 0.2971], ["I", "4i", 0.3994, 0, 0.0976]], "relaxed_in": "r²SCAN+rVV10", "starting_structure": "a calculated one from the Alexandria database"}, "values": {"refractive_index_at_long_wavelengths": 2.58, "electronic_permittivity": 6.65, "refractive_index_at_589_nm": 2.96, "refractive_index_at_589_nm_by_polarisation": {"at 44° from c": 2.95, "at 15° from a": 2.97, "along b": 2.97}, "birefringence_at_long_wavelengths": 0.005, "birefringence_at_589_nm": 0.012, "abbe_number": null, "onset_of_direct_absorption_at_1_per_μm_eV": 1.92, "onset_above_band_gap_eV": 0.07, "onset_of_direct_absorption_at_10_per_μm_eV": 2.78, "direct_absorption_at_589_nm_per_μm": 2.1, "efficiency_of_an_ideal_solar_cell_0.5_μm_thick_by_direct_absorption_percent": 22.8}, "ground_state": {"method": "r²SCAN+rVV10", "program": "dft", "energy_above_hull_meV_per_atom": 46, "magnetic_order": "none"}, "notes_on_the_results": {"notes": ["Every transition is moved up by 0.33 eV, which makes the least direct gap 1.86 eV, as in HSE06. That is also its band gap.", "The transition across r²SCAN+rVV10's least direct gap, at the zone-boundary point k = (1, 0, −0.5), is weak: its Kane energy 2|p|²/m is 0.99 eV, as a mean over polarisations. The first transition at that point whose mean Kane energy is 1 eV or more lies 1.27 eV higher.", "The polarisations' onsets lie close together: their spread, from where one reaches 1 per μm to where all do, is 0.02 eV.", "Up to 9 eV, the mean ε₂, smoothed by 0.1 eV, has peaks of 12 at 4.6 eV and 4.2 at 7.4 eV.", "Light of 589 nm lies above the direct gap, so the index there is the real part of a complex one, which we haven't tested and which can change fast with the wavelength. The mean index rises by 0.2491 from 656 to 486 nm, for an Abbe number of 7.9, which doesn't count, since the crystal absorbs at or near those wavelengths.", "Sunlight (AM1.5G) offers 18.1 mA/cm² above the band gap of 1.86 eV, of which a film 500 nm thick on a mirror, with no reflection at its front, absorbs 15.9. With only the radiative loss of a perfect absorber with that gap, a film's efficiency would be 22.8%.", "Spin–orbit coupling, which is left out, narrows the least direct gap by 0.16 eV, and may move the onsets by as much. The absorption at 589 nm could then be much stronger."]}, "run_times": {"this_property": ["HSE06 single point with band energies (10 atoms, 30 k-points, bands at 4 k-points): 24 s on 16 vCPUs (AMD EPYC).", "r²SCAN+rVV10 single point with independent-particle optics (10 atoms, 48 k-points, 12-point k-mesh for the optics, 144 bands, k·p interpolation between the k-points): 1.9 min on 4 vCPUs (Intel Xeon).", "r²SCAN+rVV10 single point with independent-particle optics (10 atoms, 48 k-points, 1 k-point for the optics, 23 empty bands): 55 s on 4 vCPUs (Intel Xeon).", "Together these used 18 vCPU-minutes."]}}